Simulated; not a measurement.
{"formula": "BaCu4F12", "space_group": "Im-3m", "property": "band gap", "method": {"name": "HSE06, without phonons or spin–orbit coupling", "program": "dft", "known_error": "In our tests HSE06 left no gap in two magnets that are measured to have one of about 1 eV or more."}, "notes": ["The calculation keeps the crystal's symmetry, so it could miss a gap that needs orbitals or charges to order, or atoms to pair.", "The remaining notes are on the crystal's structure and ground state.", "Without a U, r²SCAN can turn an insulating oxide or halide with moments into a metal.", "r²SCAN can give a metal moments that are too large, or that the real one lacks, and can choose the wrong order."], "caution": "The crystal's structure or ground state is in some doubt; see the notes after the results.", "values": {"band_gap_eV": 0.0}, "structure": {"cell": {"a": 7.769}, "sites": [["Ba", "2a", 0, 0, 0], ["Cu", "8c", 0.25, 0.25, 0.25], ["F", "24h", 0, 0.2459, 0.2459]], "relaxed_in": "r²SCAN", "starting_structure": "a calculated one from the Alexandria database"}, "ground_state": {"method": "r²SCAN", "program": "dft", "energy_above_hull_meV_per_atom": 50, "band_gap_eV": 0.0, "magnetic_order": "antiferromagnetic", "kind_of_order_is_decided_in_this_method": false}, "notes_on_the_results": {"notes": ["The bands touch, cross or nearly do, so any gap is under 0.05 eV.", "The band edges aren't followed once the gap has closed, so how far the bands overlap or have crossed is unknown.", "The remaining notes are on the crystal's structure and ground state.", "The magnetic order is in doubt, since the runs that ranked the orders may have filled the orbitals differently.", "In its magnetic order, a distortion strains the crystal by up to 2.3%, which is averaged out in the structure that is given."]}, "run_times": {"this_property": ["HSE06 single point, 2 runs (17 atoms, 4×4×4 k-mesh, spin-polarised): 56 to 67 s each on 16 vCPUs (AMD EPYC).", "PBEsol+U single point, 2 runs (17 atoms, 16 k-points, spin-polarised): 9 to 11 s each on 4 vCPUs (AMD EPYC).", "PBEsol+U search for the lowest filling of the orbitals (17 atoms, 16 k-points, spin-polarised, light settings): 50 s on 4 vCPUs (AMD EPYC).", "Together these used 37 vCPU-minutes."]}}